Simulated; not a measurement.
{"material": "amorphous Si₃₈Al₃₁Hf₃₁ oxide", "family": "amorphous high-κ oxides", "design": {"base": "Hf", "second": "Si", "second_percent": 38, "third": "Al", "third_percent": 31, "fourth": null, "fourth_percent": 0, "nitrogen": 0}, "nominal_atomic_percent": {"Al": 10.9, "Hf": 10.9, "O": 64.85, "Si": 13.36}, "method": "One cell of this glass, which learned potentials quenched from the melt and DFT then relaxed. One cell's values scatter about the glass's. Springs kept the hot anions from pairing. So fast a quench leaves more disorder than a real glass has, and the composition may really crystallise or unmix. VASP then calculated the cells in r²SCAN+rVV10 at one k-point, without spin. A cell counts as relaxed if no force is over 0.15 eV/Å. A learned potential proposes how the ions follow a strain or a field, and directions in which it slides are pinned. That can leave one cell's modulus a fifth too high. The moduli are Voigt's averages, an upper bound. Neighbours are counted within 1.32 times the cation's usual distance to its three nearest anions, and their means are over the cations. The mean bond length averages each kind of bond's median. The formation energy is from the elements' crystals and molecules, whose runs had their own cutoff and k-meshes, with no correction. The electrons' responses are plain r²SCAN's. The spectrum is of independent electrons on a finer mesh, with the empty bands raised by HSE06's shift. Tauc's line is fitted where α is 30,000 to 200,000 per cm, and no gap is given where it ends well below the cells' lowest transitions. The index is at 633 nm, from ε∞ in a finite field, with that spectrum's dispersion.", "check_against_measurements": {"summary": "Against measurements on dense films and bulk glasses of oxides and oxynitrides, this method's mean error, and its root-mean-square error in a change, were: density 1% low and 5% (45 cases); Young's modulus 18% low and 21% (29 cases); index 1% high and 3% (34 cases); dielectric constant κ 3% low and 37% (76 cases); Tauc gap 13% low and 23% (31 cases, and 1 with no value). Over amorphous materials of all sorts, they were 1% high and 2% for 50 bond lengths, and 1% high and 13% for 53 coordination numbers. No formation energy or thermal conductivity was compared.", "properties": {"density": {"bar": "met", "least_change_taken_as_resolved": "12%"}, "Young's modulus": {"bar": "missed, with an error in a change of 21% (23% among films), against a bar of 11% and 64% for predicting no change", "least_change_taken_as_resolved": "26%"}, "refractive index": {"bar": "missed, with an error in a change of 4.1% among films, against a bar of 3.5% and 19% for predicting no change", "least_change_taken_as_resolved": "7%"}, "dielectric constant κ": {"bar": "missed, with an error in a change of 37% (45% among films), against a bar of 15% and 90% for predicting no change", "least_change_taken_as_resolved": "57%"}, "Tauc gap": {"bar": "missed, with an error in a change of 23%, against a bar of 9% and 39% for predicting no change", "least_change_taken_as_resolved": "26%"}, "mean bond length": {"bar": "missed, with an error in a change of 2.7% among films, against a bar of 2% and 22% for predicting no change", "least_change_taken_as_resolved": "4%"}, "mean coordination number": {"bar": "missed, with an error in a change of 13% (15% among films), against a bar of 10% and 69% for predicting no change", "least_change_taken_as_resolved": "17%"}}}, "atoms_in_the_cell": {"Al": 12, "Hf": 11, "O": 66, "Si": 13}, "density_g_per_cm3": 4.64, "youngs_modulus_gpa": 96.723, "mean_coordination": 4.75, "mean_bond_length_angstrom": 1.86, "formation_energy_ev_per_atom": -3.251, "static_dielectric_constant": 8.049, "refractive_index": 1.708, "tauc_gap_ev": 6.324, "bulk_modulus_gpa": 82.004, "shear_modulus_gpa": 37.104, "electronic_dielectric_constant": 2.863, "hse06_gap_between_levels_at_gamma_ev": 6.018, "failures": [], "structure_from_the_learned_potential": {"cubic_cell_side_angstrom": 11.006, "positions_angstrom": {"Al": [[4.079, 5.37, 10.695], [2.596, 2.938, 9.256], [10.654, 0.718, 1.249], [0.801, 9.38, 2.133], [6.343, 6.579, 1.435], [8.853, 3.566, 6.172], [6.832, 3.88, 1.284], [10.309, 5.945, 6.84], [5.156, 1.973, 3.451], [10.27, 8.925, 6.477], [9.56, 10.754, 4.034], [10.974, 4.981, 9.354]], "Hf": [[9.365, 4.896, 2.825], [2.69, 0.456, 0.625], [1.25, 3.719, 0.898], [5.914, 1.482, 6.456], [5.752, 10.461, 1.661], [3.703, 8.959, 9.673], [0.467, 9.898, 9.496], [6.528, 10.554, 8.84], [9.113, 0.808, 7.268], [3.839, 4.682, 2.888], [3.261, 10.674, 4.041]], "O": [[10.464, 4.106, 1.435], [2.279, 7.082, 6.447], [5.652, 8.878, 9.337], [7.29, 10.882, 6.955], [8.009, 6.764, 9.232], [9.174, 1.179, 0.589], [3.451, 9.036, 7.731], [10.305, 2.541, 6.741], [2.453, 9.518, 5.358], [4.999, 3.142, 7.069], [2.323, 10.213, 2.336], [8.11, 3.175, 2.477], [2.429, 10.626, 9.781], [3.854, 3.007, 4.204], [4.509, 5.734, 7.072], [1.982, 2.478, 7.695], [4.273, 0.829, 2.248], [3.927, 4.345, 9.201], [3.388, 7.011, 10.653], [6.532, 4.727, 8.564], [0.539, 10.378, 0.467], [8.291, 9.736, 3.391], [7.635, 5.464, 1.806], [4.836, 0.695, 4.888], [5.694, 5.425, 0.298], [6.858, 7.662, 4.187], [0.314, 8.613, 3.688], [1.306, 7.872, 1.311], [5.16, 0.677, 8.191], [4.925, 9.279, 3.242], [4.542, 7.627, 5.265], [0.424, 4.694, 7.451], [5.008, 6.606, 2.712], [9.857, 8.722, 10.051], [10.454, 6.656, 8.459], [9.255, 4.463, 9.502], [6.715, 0.991, 2.664], [10.663, 10.791, 2.709], [6.557, 2.521, 4.562], [8.696, 5.14, 7.103], [8.106, 0.988, 9.154], [7.786, 2.394, 6.838], [8.925, 1.354, 4.269], [4.284, 10.022, 0.401], [10.569, 0.262, 8.455], [7.1, 2.773, 10.977], [1.053, 1.741, 1.194], [7.006, 8.236, 1.667], [3.053, 4.828, 0.999], [1.36, 3.469, 5.371], [1.981, 1.183, 4.243], [1.979, 3.639, 2.877], [3.326, 5.509, 4.608], [9.155, 7.194, 3.159], [1.043, 3.596, 9.85], [0.787, 9.068, 7.339], [9.218, 4.319, 4.699], [0.837, 5.843, 10.69], [9.881, 10.439, 5.739], [0.142, 5.801, 3.505], [1.61, 8.191, 9.676], [6.78, 0.095, 10.984], [3.134, 2.173, 10.714], [5.396, 3.52, 2.315], [8.985, 8.619, 7.607], [10.35, 7.269, 5.633]], "Si": [[2.228, 2.748, 4.229], [1.682, 7.185, 10.945], [9.277, 7.748, 8.937], [10.658, 7.217, 3.957], [5.274, 7.805, 3.863], [7.89, 8.249, 3.087], [5.051, 4.467, 7.925], [2.269, 8.707, 6.726], [7.697, 2.013, 3.509], [3.647, 6.409, 5.874], [0.827, 3.185, 6.856], [8.074, 5.21, 8.698], [7.853, 1.383, 10.735]]}}, "structure_relaxed_by_dft": {"cubic_cell_side_angstrom": 10.989, "positions_angstrom": {"Al": [[4.081, 5.35, 10.679], [2.594, 2.922, 9.238], [10.638, 0.713, 1.24], [0.801, 9.365, 2.123], [6.334, 6.584, 1.42], [8.824, 3.566, 6.162], [6.815, 3.896, 1.275], [10.274, 5.921, 6.807], [5.148, 1.97, 3.446], [10.244, 8.917, 6.486], [9.557, 10.754, 4.037], [10.954, 4.964, 9.33]], "Hf": [[9.353, 4.909, 2.823], [2.691, 0.458, 0.623], [1.249, 3.717, 0.894], [5.906, 1.461, 6.445], [5.754, 10.447, 1.659], [3.709, 8.945, 9.668], [0.479, 9.884, 9.471], [6.542, 10.51, 8.813], [9.1, 0.816, 7.253], [3.833, 4.671, 2.885], [3.258, 10.652, 4.026]], "O": [[10.442, 4.117, 1.427], [2.259, 7.069, 6.442], [5.66, 8.844, 9.342], [7.281, 10.864, 6.92], [7.996, 6.746, 9.246], [9.158, 1.179, 0.584], [3.45, 9.011, 7.726], [10.278, 2.535, 6.725], [2.451, 9.498, 5.348], [4.98, 3.118, 7.063], [2.324, 10.198, 2.322], [8.096, 3.198, 2.484], [2.424, 10.616, 9.76], [3.847, 3.001, 4.201], [4.489, 5.713, 7.057], [1.98, 2.464, 7.676], [4.269, 0.829, 2.248], [3.908, 4.333, 9.187], [3.398, 6.995, 10.635], [6.504, 4.72, 8.559], [0.54, 10.356, 0.463], [8.282, 9.731, 3.414], [7.631, 5.48, 1.803], [4.828, 0.689, 4.872], [5.698, 5.401, 0.301], [6.851, 7.646, 4.177], [0.337, 8.607, 3.687], [1.31, 7.856, 1.305], [5.154, 0.642, 8.183], [4.916, 9.271, 3.242], [4.531, 7.604, 5.257], [0.414, 4.681, 7.437], [5.002, 6.601, 2.699], [9.861, 8.692, 10.059], [10.428, 6.64, 8.431], [9.237, 4.44, 9.489], [6.714, 0.991, 2.657], [10.644, 10.773, 2.701], [6.548, 2.52, 4.562], [8.66, 5.135, 7.1], [8.089, 0.995, 9.126], [7.759, 2.395, 6.828], [8.929, 1.376, 4.266], [4.284, 10.008, 0.404], [10.549, 0.265, 8.442], [7.081, 2.774, 10.96], [1.05, 1.737, 1.182], [6.997, 8.245, 1.663], [3.046, 4.83, 0.998], [1.346, 3.464, 5.354], [1.969, 1.172, 4.236], [1.977, 3.62, 2.86], [3.299, 5.494, 4.595], [9.157, 7.196, 3.148], [1.038, 3.578, 9.825], [0.781, 9.062, 7.338], [9.229, 4.364, 4.721], [0.838, 5.829, 10.656], [9.872, 10.427, 5.737], [0.156, 5.794, 3.505], [1.622, 8.178, 9.652], [6.776, 0.088, 10.959], [3.14, 2.182, 10.706], [5.392, 3.512, 2.315], [8.96, 8.632, 7.626], [10.319, 7.271, 5.629]], "Si": [[2.218, 2.738, 4.22], [1.689, 7.167, 10.919], [9.264, 7.73, 8.942], [10.657, 7.215, 3.956], [5.262, 7.794, 3.858], [7.887, 8.248, 3.087], [5.031, 4.448, 7.912], [2.263, 8.696, 6.721], [7.69, 2.021, 3.503], [3.624, 6.391, 5.865], [0.82, 3.173, 6.84], [8.05, 5.194, 8.697], [7.837, 1.384, 10.709]]}}, "run_times": ["melt and quench on the learned potential PET-MAD-S 1.6 (with VASP's single points, to correct its pressure), 6 runs (97 to 102 atoms): 5,695 to 6,499 s each on 4 vCPUs (AMD EPYC).", "r²SCAN+rVV10 relaxation in VASP, 6 runs (97 to 102 atoms): 207 to 521 s each on 16 vCPUs (AMD EPYC, Intel Xeon).", "r²SCAN response to a field in VASP, 4 runs (97 to 102 atoms): 1,545 to 1,936 s each on 16 vCPUs (AMD EPYC).", "r²SCAN+rVV10 force constants in VASP, 4 runs (97 to 102 atoms): 417 to 661 s each on 16 vCPUs (AMD EPYC, Intel Xeon).", "r²SCAN+rVV10 elastic constants in VASP, 5 runs (97 to 102 atoms): 753 to 1,512 s each on 16 vCPUs (AMD EPYC, Intel Xeon).", "HSE06 levels in VASP, 4 runs (97 to 102 atoms): 109 to 241 s each on 16 vCPUs (AMD EPYC, Intel Xeon).", "r²SCAN optical spectrum in VASP, 4 runs (97 to 102 atoms): 536 to 916 s each on 16 vCPUs (AMD EPYC).", "r²SCAN+rVV10 elastic constants in VASP, with no result: 1,730 s on 16 vCPUs (AMD EPYC)."]}